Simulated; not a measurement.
{"film": "TiSi2", "face": "C49-TiSi₂(021)", "precursor": "Ti(CH3CH(CH3)O)4", "co_reactants": ["SiCl4", "H2"], "about": "A calculated cycle of thermal atomic layer deposition (ALD), in growth on one face of the film itself, so it says nothing of nucleation on another material. Its values are calculated, and use a measurement only where they say so. The precursor and the process may never have been tried, and volatility wasn't calculated. * marks an adsorbed species, (g) a gas and (s) a solid. Formulas show which atoms are joined, and no multiple bonds.", "caveat": "In rev-vdW-DF2's tests of this slab with Cl, CO and an adatom, a finer k-mesh than the energies' moved an energy of adsorption by up to 0.010 eV (0.7%), a wider cell (where the site was the same) by 0.01 eV (0.8%), and more held layers by 0.04 eV (3.3%), where the percentages are of those energies' mean size. By rev-vdW-DF2's static energies this ending would take up more Si even at the film's Si-poor limit, so a lone fragment here binds to a face that would probably be partly covered. The solid TiSi2 of a cycle's reactions is the usual form, against which this one's static energy is -0.015 eV an atom in rev-vdW-DF2. The film is taken to be this form of the crystal, though it may grow in another, or be amorphous.", "series": ["Thermal ALD on C49-TiSi₂(021) with SiCl4 and then H2, in which the metal's precursor changes", "Thermal ALD on C49-TiSi₂(021) from Ti(CH3CH(CH3)O)4, in which the co-reactant changes", "Thermal ALD from Ti(CH3CH(CH3)O)4 and SiCl4 and then H2, in which the film or its face changes"], "conditions": "Ti(CH3CH(CH3)O)4 at 10 Pa for 2 s, then SiCl4 at 100 Pa for 10 s, then H2 at 100 Pa for 10 s, each followed by 5 s in vacuum.", "method": {"slab": "The slab was cut from the crystal at rev-vdW-DF2's lattice (a = 3.537, b = 13.585, c = 3.572 Å), and is 8.6 Å thick, with its lowest 56% of atoms held and Si outermost. In rev-vdW-DF2 it had the lowest surface energy, by only 0.1%, of 34 endings of 9 low-index faces that aren't polar, each in its smallest cell, at chemical potentials midway between those of the film's equilibria with its two neighbouring solids.", "dft": "Plane-wave PAW DFT in our DFT code. Each adsorbed fragment and each step was calculated alone on a slab about 11 to 14 Å wide. Learned potentials proposed poses and paths, and rev-vdW-DF2 gave the structures and the adsorbates' harmonic vibrations. r²SCAN+rVV10, optB88-vdW and RPBE are single points on those. optB88-vdW is close kin to rev-vdW-DF2, so their agreement shows little. RPBE has no dispersion, and can leave a molecule unbound on those structures, which acts as a false barrier to its landing, so its kinetics means little for bulky precursors.", "network": "The steps were listed by rule: the loss of each ligand, the scissions of small fragments, chosen transfers of H and of ligands, and the ways to volatile products. A step outside that list may be faster. A metal complex or silane that any of our cycles doses is taken only in the pose in which it lands, even where a step makes it on the face. Some have a form that is lower by 0.2 to about 2 eV, so such a step can be far too slow. A larger ligand breaks down only by the one or two routes that a rough search with the learned potential PET-MAD found easiest, and takes H in one order. That choice matters: for one Ru precursor, adding other cycles' carbon fragments cut the growth 7 to 600 times, and the precursor's own deposition thousands of times.", "rates": "Harmonic transition-state theory, on the adsorbates' own modes less a saddle's lowest, with those under 50 cm⁻¹ raised to that, and ideal gases with their full entropy. There's no tunnelling, and equivalent paths count once. Diffusion and a molecule's landing in its adsorbed state are assumed to have no barrier. An atom joins or leaves a solid, with no barrier, as a bare adatom. On a flat face a lone one usually lies well above the solid, so the last ligand may leave more easily at a real step or island. A metal atom can also do so with one of the face's O, as at a kink, and in a further run with one halogen. Either can give etching, which may or may not be real. Where DFT's layers of a compound film's own elements, or of Al or Zn, gather into islands, atoms also pass straight between those and the solids, which can speed etching as well as growth, though a step's values are a lone adatom's. Other atoms first have to leave theirs.", "simulation": "Our own mean-field rate equations, with 15 sites a nm² and nothing fitted to measurements, ran from the clean face for up to 100 cycles. Residues can go on building up for thousands, so even a growth that isn't marked as still changing may later fall, or stop. By-products never return, one with a metal, Si or B but no C or H leaves no faster than its vapour pressure in that functional allows (where it isn't also a reactant, and the calculated solids and 100 Pa of O2 can make it up; RPBE's is often many powers of ten above the others', and can give false etching), and the face keeps its structure. In a cycle, residues stay on top and block the face, and a solid that their chemical potentials favour is only noted. The precursor was also run by itself, on the steps that all its cycles on this face share, and once more with its metal's carbides, nitrides, oxides and phosphides free to grow and one atomic layer of the film within reach. Any carbon of its own can also become graphite, with no barrier, in a third such run, and in no other. In those three its own O, and its N except on a nitride, are crowded as its other fragments are. No other solid has a surface of its own, so the model can miss the growth of an oxide that ends a real window. The cycles ended sooner only where they repeated exactly, or were very slow to integrate. Any others are marked as still changing if their deposit varied by over 5% plus 0.005 atoms a nm² in the last 30, unless they swing. A swing's mean can depend on the time steps. The metal and each calculated compound of the film's two elements can grow, with no barrier to nucleation or to mixing, though a bare metal atom reaches a compound only through its pure solid, and one atomic layer of the earlier film can react in each cycle, or in the whole of a reactant's run by itself. Many windows rest on that depth. Si or B that nothing takes up stays adsorbed, so its dose limits itself by assumption. Bare foreign adatoms that are under 1e-20 a site name no solid, unless the face also holds islands of them, or bare carbon chains.", "crowding": "A fragment's binding weakens as in DFT's layers of it, or of one with the same two or more atoms other than H, and steeply beyond the densest, which a small cell can make too sharp for a large ligand. Any other, and NH3, is raised by the layer's spreading pressure times its van der Waals footprint, and if it's volatile by at most its binding. Any attraction in DFT's layers is left out, unless single atoms gather into islands. A gas with a calculated vapour pressure counts as volatile above 1e-4 Pa, a sharp switch that can itself start or stop the growth. Only this cycle's own layers lend their curves, so another cycle on this face may crowd the same fragment differently. A molecule that may lie on top of the layer takes almost no room, so one that evaporates slowly can pile up past a layer. A metal complex's saddle is raised as its reactants are, and any other by the mean of its two sides. There are no hydrogen bonds between unlike species, so NH3 and H2O are hindered too much. In 5678 of our rev-vdW-DF2 calculations of a fragment or a saddle in a layer of another, made after this rule was chosen, the mean rise was 0.52 eV, and 0.80 eV by this rule, whose mean error was 0.50 eV (77% of the rises' mean size). 40% of those layers were of O, CO, Cl or F, and 75% on pure metals. A full layer can jam, since a step's products need their whole size in it, which can give a false lack of growth. Growth can be very sensitive to those sizes: making one residue 7% smaller cut one cycle's a hundredfold, and giving fragments that differ only in H their own sizes, in place of one, moved some onsets by over 200 K, in several functionals alike. The model also assumes that H crowds only H, that bare metal atoms crowd only each other, that a co-reactant's own O, N, halogen, Si, B, Al or Zn species crowd only each other (but for O beside a halide or oxide precursor), and that all the rest crowd each other. In DFT's layers those groups do crowd each other. The assumption stands in for a real layer's defects and for reactions on top of it, so the groups' amounts can add up to more than a real face holds. One further run has a single group. Where a layer was calculated in two cells, and its lone fragment binds more strongly in the wider one than in the narrower, that gain is left out, as is any smaller repulsion."}, "checks_against_measurements": ["This model missed our pass mark against published processes (70% of each outcome right, and temperatures within 50 K, better than guessing their median and 75% in order). So did an earlier version, whose cases guided its changes. It ran at its own doses, on flat faces, and is fitted to no case, but wasn't built blind to any. Growth counted, self-limited or not, at any temperature that the paper tried, unless one foreign solid stayed favoured. The figures are rev-vdW-DF2's. Its new cases are too few for a pass. Of 6 processes that grew the metal, it grew it in 3, but all of those are just old cases with one more dose. In 6 that grew an oxide or a nitride, it grew no metal, but nothing else either. For 7 precursors, its temperatures of decomposition were a mean 219 K from the published ones (42% of the absolute temperature; +162 K with its sign), or 120 K (23%; +40 K) if their carbon can become graphite, against 85 K for guessing their median. Many of the published ones are only upper bounds, and one is disputed. On the old cases, which are no test of the changes, it grew the metal in 19 of the 24 that did (RPBE in 4, and rev-vdW-DF2 in 2 if every adsorbate crowds every other), and wrongly in 3 of the 11 that didn't. It was off by 78 K (16%; +58 K) in 18 lowest reported temperatures of growth, against 47 K for guessing, and by 267 K (50%; +255 K) in 8 of decomposition, or 126 K (24%; +37 K) with graphite, against 86 K. Temperatures outside 50 to 650 °C count as those ends, and without graphite 9 of the 15 precursors didn't decompose below 650 °C. Most of the processes that grew the metal burn the ligands of Ru, Rh or Ir, and none confirms the model's growth from a chloride, or of a silicide or an aluminide.", "The model also missed our pass mark on published processes for Co, Cu, Ni, Pt, W and four nitrides, with no silicide or aluminide among them. They were listed beforehand, but the model was then changed after runs on closely related cycles, and a few weren't calculated. In rev-vdW-DF2 it grew the metal in 13 of 15 that did (7 if every adsorbate crowds every other, and 4 in RPBE), though two of those were only a Cu precursor's own decomposition. The count stayed at 13 until more of nitrogen's steps were added, which made it 14, but that came after these results had been seen, so the gain is no test. It grew the metal in just 2 of 12 more that had been set aside as poorer tests. It grew a conducting nitride in 2 of 10 that did, and only from 450 °C. Of 28 that gave an oxide, another nitride or nothing, it wrongly grew the conductor in 11 (4 with that crowding), and nothing in 14. With O₂ or O₃ as the only co-reactant, all 12 processes of Co, Cu, Ni and W really gave oxides, but it gave the metal in 7. It was off by a mean 122 K (23% of the absolute temperature; +89 K with its sign) in 11 lowest reported temperatures of growth, most of all on the nitrides, against 79 K for guessing their median. In 11 temperatures of decomposition, many only bounds and none on Cu or Ni, it was off by 264 K (51%; +264 K), or 135 K (26%; +84 K) with graphite, against 66 K. Those figures count as 650 °C the 2 that didn't grow below that, and the 7 that didn't decompose (1 with graphite).", "Against the tabulated enthalpies of 26 whole reactions of 12 precursors (halides, carbonyls and RuO₄), for each molecule of precursor, the mean absolute error was 1.57 eV (47% of the mean size) in rev-vdW-DF2, 1.59 (47%) in r²SCAN+rVV10, 1.94 (57%) in optB88-vdW and 1.76 (52%) in RPBE. Every one was too far uphill in every method, so the methods' spread doesn't show this error. VASP repeated three of them in all but RPBE, and was a further 0.05 to 0.36 eV uphill (2% to 13% of the error). In rev-vdW-DF2, 93 differences between them of over 0.3 eV (5.1 on average) were 15% off, and 95% had the right sign. So rev-vdW-DF2 missed our pass mark (0.5 eV and 15%). For 3 that burn two precursors' ligands, the mean absolute error was 5.53 eV (8.9% of the mean size) in rev-vdW-DF2, 4.46 (7.1%) in r²SCAN+rVV10, 5.67 (9.1%) in optB88-vdW and 4.88 (7.8%) in RPBE. So rev-vdW-DF2 missed our pass mark (the same).", "Against 15 barriers of small molecules on Ru, Rh, Ir and NiAl, derived from measurements (three are those of functionals that match molecular beams, one of them RPBE), the mean absolute error was 0.41 eV (46% of the mean size) in rev-vdW-DF2, 0.50 (55%) in r²SCAN+rVV10, 0.35 (39%) in optB88-vdW and 0.16 (18%) in RPBE. On average rev-vdW-DF2 put the 7 from the gas 0.56 eV (77%) too low, the 5 splittings on the surface 0.29 eV (31%) too low and the 3 recombinations 0.28 eV (22%) too high. In rev-vdW-DF2, 29 differences between them of over 0.2 eV (0.87 on average) were 58% off, and 86% had the right sign. So rev-vdW-DF2 missed our pass mark (0.2 eV and 25%, with differences under 50% off and 85% right in sign). RPBE met it. Trends between faces are barely tested. No measured case had a halogen, a precursor or a large ligand, or was on Mo or a silicide.", "Against 9 binding energies of H, O and small molecules on Ru, Rh and Ir, derived from measurements, the mean absolute error was 0.33 eV (29% of the mean size) in rev-vdW-DF2, 0.49 (43%) in r²SCAN+rVV10, 0.33 (29%) in optB88-vdW and 0.29 (25%) in RPBE. In rev-vdW-DF2, all of them were too strong. RPBE's error is mostly that of NH₃ and two alkanes, which it binds too weakly or not at all. In rev-vdW-DF2, 7 differences between them of over 0.2 eV (0.61 on average) were 25% off, and 100% had the right sign. So rev-vdW-DF2 missed our pass mark (0.2 eV and 25%, with differences under 50% off and 85% right in sign). Trends between faces are barely tested. No measured case had a halogen, a precursor or a large ligand, or was on Mo or a compound."], "this_network": {"fragments": 79, "steps": {"with a saddle": 113, "with no saddle on their lowest proposed path": 1, "with an estimated top": 2, "dropped, since a fragment of theirs falls apart by itself": 2}, "layers": 17}, "how_steps_are_given": "Each functional's list is the reaction energy and the barrier (electronic, in eV), and log10 of the rate constant per second at 200, 300 and 400 °C. All are for the bare face, and count from reactants that lie apart, so crowding changes them. A rate is the constant times each reactant's coverage, and a landing's is for one site at its dose's pressure. The bonds and the prefactor are rev-vdW-DF2's, and the prefactor goes with the electronic barrier at 300 °C. The lists of fastest steps rank only scissions, chosen transfers and desorption, and not additions or most other reverse steps, which may be faster.", "cycle": {"simulation": "rev-vdW-DF2's at 400 °C", "outcome": "no growth of TiSi2, with solid TiC favoured; the precursor by itself deposits more if its residues can form TiC", "route": "A closed route for one unit of film, which doesn't run at any useful rate. It's pieced together from the commonest steps in any of that simulation's cycles, with a preference for taking up a co-reactant and for ordinary by-products.", "net": {"reaction": "Ti(CH3CH(CH3)O)4(g) + 2 SiCl4(g) + 2 H2(g) → TiSi2(s) + 4 CH3C(CH3)O(g) + 8 HCl(g)", "electronic energy, and free energy at 200, 300 and 400 °C with each gas at 1 bar, in eV": {"rev-vdW-DF2": [11.46, 5.42, 4.31, 3.2], "r²SCAN+rVV10": [12.46, 6.43, 5.31, 4.2], "optB88-vdW": [12.27, 6.23, 5.12, 4.01], "RPBE": [9.89, 3.85, 2.74, 1.63]}, "agreement": "The functionals agree on the sign at 300 °C, where they differ by up to 2.57 eV, or 59% of its mean size.", "by_other_methods": {"about": "Enthalpy at 298 K, partly from measurement. The gases and the solid's free atoms are in each method, in Gaussians, with rev-vdW-DF2's vibrations. The atoms condense by their elements' measured enthalpies of sublimation (CRC Handbook, 2000), and a compound forms from its elements in rev-vdW-DF2. It has no spin–orbit coupling, whose lowering of a heavy atom would put deposition further downhill. No rate or simulation uses it. Against the tabulated enthalpies of 12 reductions of gaseous halides and oxides by H₂, the mean absolute error was 0.46 eV (20% of the mean size) in ωB97M-V, 0.55 (23%) in ωB97M(2) and 0.35 (15%) in CCSD(T). So ωB97M-V missed our pass mark (0.5 eV and 15%). On the 26 reactions by which the slabs' methods were checked, the mean absolute error was 0.72 eV (21% of the mean size) in ωB97M-V, 0.85 (25%) in ωB97M(2) and 0.32 (9.4%) in CCSD(T). On the 3 that burn ligands, the mean absolute error was 1.68 eV (2.7% of the mean size) in ωB97M-V, 1.68 (2.7%) in ωB97M(2) and 0.32 (2.1%) in CCSD(T) (on the 1 that gave a value). No scored case had Rh or Ir.", "enthalpy_at_25_°C_eV": {"ωB97M-V": 10.44, "ωB97M(2)": 10.65}}}, "doses": [{"dose": "Ti(CH3CH(CH3)O)4", "sum": "TiSi2(s) + Ti(CH3CH(CH3)O)4(g) → 2 TiSi(s) + 4 CH3C(CH3)O(g) + 2 H2(g)", "steps": [{"step": "Ti(CH3CH(CH3)O)4(g) → Ti(CH3CH(CH3)O)4*", "rev-vdW-DF2": [-1.84, 0.0, 3.7, 3.6, 3.6], "r²SCAN+rVV10": [-2.12, 0.0, 3.7, 3.6, 3.6], "optB88-vdW": [-2.02, 0.0, 3.7, 3.6, 3.6], "RPBE": [0.65, 0.65, -12.5, -11.0, -10.0]}, {"step": "Ti(CH3CH(CH3)O)4* → Ti(CH3CH(CH3)O)3* + CH3CH(CH3)O*", "rev-vdW-DF2": [-0.75, 0.31, 9.8, 10.4, 10.8], "r²SCAN+rVV10": [-0.82, 0.37, 9.2, 9.9, 10.4], "optB88-vdW": [-0.66, 0.31, 9.8, 10.3, 10.7], "RPBE": [-0.7, 0.23, 10.7, 11.1, 11.4], "bonds_at_the_saddle": "Ti–O 2.93 Å", "log10_prefactor": 13.1}, {"step": "Ti(CH3CH(CH3)O)3* → Ti(CH3CH(CH3)O)2* + CH3CH(CH3)O*", "rev-vdW-DF2": [-0.58, 0.46, 7.7, 8.5, 9.2], "r²SCAN+rVV10": [-0.56, 0.49, 7.3, 8.2, 8.9], "optB88-vdW": [-0.6, 0.43, 7.9, 8.8, 9.3], "RPBE": [-0.32, 0.29, 9.5, 10.0, 10.4], "bonds_at_the_saddle": "Ti–O 2.94 Å", "log10_prefactor": 12.5}, {"step": "Ti(CH3CH(CH3)O)2* → Ti(CH3CH(CH3)O)* + CH3CH(CH3)O*", "rev-vdW-DF2": [-0.22, 0.53, 7.8, 8.8, 9.5], "r²SCAN+rVV10": [-0.31, 0.4, 9.1, 9.9, 10.4], "optB88-vdW": [-0.13, 0.59, 7.1, 8.2, 9.0], "RPBE": [-0.48, 0.0, 13.0, 13.1, 13.1], "bonds_at_the_saddle": "Ti–O 2.75 Å", "log10_prefactor": 13.4}, {"step": "Ti(CH3CH(CH3)O)* → Ti(CH3C(CH3)O)* + H*", "rev-vdW-DF2": [0.27, 0.94, 4.4, 5.9, 6.9], "r²SCAN+rVV10": [0.22, 0.97, 4.1, 5.6, 6.7], "optB88-vdW": [0.31, 0.99, 3.8, 5.4, 6.5], "RPBE": [0.6, 1.23, 1.3, 3.3, 4.7], "bonds_at_the_saddle": "C–H 2.03 Å", "log10_prefactor": 14.1}, {"step": "Ti(CH3C(CH3)O)* → Ti* + CH3C(CH3)O*", "rev-vdW-DF2": [0.7, 1.3, -1.5, 0.9, 2.6], "r²SCAN+rVV10": [0.75, 1.32, -1.8, 0.7, 2.4], "optB88-vdW": [0.69, 1.31, -1.6, 0.8, 2.5], "RPBE": [0.95, 1.3, -1.5, 0.9, 2.6], "bonds_at_the_saddle": "Ti–O 3.27 Å", "log10_prefactor": 12.3}, {"step": "CH3CH(CH3)O* → CH3C(CH3)O* + H*", "times": "3", "rev-vdW-DF2": [0.51, 1.58, -2.1, 0.6, 2.5], "r²SCAN+rVV10": [0.58, 1.72, -3.6, -0.6, 1.5], "optB88-vdW": [0.53, 1.61, -2.4, 0.3, 2.3], "RPBE": [0.68, 1.56, -1.9, 0.7, 2.6], "bonds_at_the_saddle": "C–H 1.60 Å", "log10_prefactor": 14.5}, {"step": "CH3C(CH3)O* → CH3C(CH3)O(g)", "times": "4", "rev-vdW-DF2": [1.5, 1.5, 3.4, 6.1, 7.9], "r²SCAN+rVV10": [1.57, 1.57, 2.7, 5.5, 7.4], "optB88-vdW": [1.57, 1.57, 2.7, 5.5, 7.4], "RPBE": [0.41, 0.41, 13.0, 13.1, 13.1], "log10_prefactor": 19.3}, {"step": "2 H* → H2*", "times": "2", "note": "Its top is the highest of several saddles.", "rev-vdW-DF2": [0.77, 0.95, 3.6, 5.5, 6.8], "r²SCAN+rVV10": [0.99, 1.16, 1.5, 3.7, 5.3], "optB88-vdW": [0.72, 0.92, 4.0, 5.9, 7.1], "RPBE": [0.57, 0.84, 4.9, 6.5, 7.7], "bonds_at_the_saddle": "H–H 0.77 Å", "log10_prefactor": 13.9}, {"step": "H2* → H2(g)", "times": "2", "rev-vdW-DF2": [0.05, 0.05, 11.1, 11.0, 11.0], "r²SCAN+rVV10": [0.04, 0.04, 11.2, 11.1, 11.0], "optB88-vdW": [0.06, 0.06, 11.0, 10.9, 10.9], "RPBE": [-0.01, 0.0, 11.7, 11.5, 11.4], "log10_prefactor": 11.5}, {"step": "Ti* → Ti(s)", "reaction_energy_eV": {"rev-vdW-DF2": 0.47, "r²SCAN+rVV10": 0.6, "optB88-vdW": 0.43, "RPBE": 0.49}}, {"step": "TiSi2(s) → TiSi(s) + Si*", "reaction_energy_eV": {"rev-vdW-DF2": 0.1, "r²SCAN+rVV10": 0.0, "optB88-vdW": -0.03, "RPBE": 0.07}}, {"step": "Ti(s) + Si* → TiSi(s)", "reaction_energy_eV": {"rev-vdW-DF2": -1.53, "r²SCAN+rVV10": -1.63, "optB88-vdW": -1.45, "RPBE": -1.49}}]}, {"dose": "SiCl4", "sum": "2 TiSi(s) + 2 SiCl4(g) → 2 TiSi2(s) + 8 Cl*", "steps": [{"step": "SiCl4(g) → SiCl4*", "times": "2", "rev-vdW-DF2": [-0.35, 0.0, 4.8, 4.8, 4.6], "r²SCAN+rVV10": [-0.36, 0.0, 4.8, 4.8, 4.6], "optB88-vdW": [-0.46, 0.0, 4.8, 4.8, 4.7], "RPBE": [0.19, 0.19, -0.5, 0.0, 0.5]}, {"step": "SiCl4* → SiCl3* + Cl*", "times": "2", "note": "Its top is the highest of several saddles.", "rev-vdW-DF2": [-1.21, 0.52, 6.8, 7.8, 8.4], "r²SCAN+rVV10": [-1.3, 0.63, 5.7, 6.8, 7.6], "optB88-vdW": [-1.15, 0.56, 6.4, 7.5, 8.2], "RPBE": [-0.62, 0.99, 1.8, 3.6, 4.9], "bonds_at_the_saddle": "Cl–Si 2.14 Å", "log10_prefactor": 12.4}, {"step": "SiCl3* → SiCl2* + Cl*", "times": "2", "rev-vdW-DF2": [-0.6, 0.35, 8.8, 9.5, 9.9], "r²SCAN+rVV10": [-0.65, 0.55, 6.8, 7.8, 8.5], "optB88-vdW": [-0.5, 0.42, 8.1, 8.8, 9.4], "RPBE": [-0.47, 0.42, 8.1, 8.9, 9.4], "bonds_at_the_saddle": "Cl–Si 2.39 Å", "log10_prefactor": 12.6}, {"step": "SiCl2* → SiCl* + Cl*", "times": "2", "rev-vdW-DF2": [-0.72, 0.4, 8.2, 9.0, 9.5], "r²SCAN+rVV10": [-0.73, 0.6, 6.2, 7.3, 8.0], "optB88-vdW": [-0.6, 0.45, 7.7, 8.5, 9.1], "RPBE": [-0.56, 0.66, 5.4, 6.7, 7.5], "bonds_at_the_saddle": "Si–Cl 2.38 Å", "log10_prefactor": 12.5}, {"step": "SiCl* → Cl* + Si*", "times": "2", "rev-vdW-DF2": [-0.18, 0.71, 5.0, 6.3, 7.2], "r²SCAN+rVV10": [-0.22, 0.82, 3.9, 5.4, 6.4], "optB88-vdW": [-0.23, 0.74, 4.7, 6.0, 7.0], "RPBE": [0.05, 0.78, 4.3, 5.7, 6.7], "bonds_at_the_saddle": "Si–Cl 2.57 Å", "log10_prefactor": 12.6}, {"step": "TiSi(s) + Si* → TiSi2(s)", "times": "2", "reaction_energy_eV": {"rev-vdW-DF2": -0.1, "r²SCAN+rVV10": 0.0, "optB88-vdW": 0.03, "RPBE": -0.07}}]}, {"dose": "H2", "sum": "4 H2(g) + 8 Cl* → 8 HCl(g)", "steps": [{"step": "H2(g) → H2*", "times": "4", "rev-vdW-DF2": [-0.05, 0.0, 5.8, 5.7, 5.7], "r²SCAN+rVV10": [-0.04, 0.0, 5.8, 5.7, 5.7], "optB88-vdW": [-0.06, 0.0, 5.8, 5.7, 5.7], "RPBE": [0.01, 0.01, 5.8, 5.7, 5.7]}, {"step": "H2* → 2 H*", "times": "4", "note": "Its top is the highest of several saddles.", "rev-vdW-DF2": [-0.77, 0.18, 8.2, 8.5, 8.7], "r²SCAN+rVV10": [-0.99, 0.16, 8.4, 8.7, 8.9], "optB88-vdW": [-0.72, 0.2, 8.0, 8.4, 8.6], "RPBE": [-0.57, 0.27, 7.2, 7.7, 8.1], "bonds_at_the_saddle": "H–H 0.77 Å", "log10_prefactor": 10.1}, {"step": "Cl* + H* → HCl*", "times": "8", "rev-vdW-DF2": [1.66, 1.71, -4.5, -1.3, 0.9], "r²SCAN+rVV10": [1.87, 1.92, -6.7, -3.1, -0.7], "optB88-vdW": [1.63, 1.7, -4.3, -1.2, 1.0], "RPBE": [1.31, 1.49, -2.0, 0.7, 2.6], "bonds_at_the_saddle": "Cl–H 1.43 Å", "log10_prefactor": 13.7}, {"step": "HCl* → HCl(g)", "times": "8", "rev-vdW-DF2": [0.25, 0.25, 11.9, 12.2, 12.4], "r²SCAN+rVV10": [0.24, 0.24, 11.9, 12.2, 12.4], "optB88-vdW": [0.28, 0.28, 11.5, 11.9, 12.2], "RPBE": [0.01, 0.01, 13.0, 13.1, 13.1], "log10_prefactor": 14.4}]}]}, "competing_reactions": {"fastest_steps_of_each_reactant_and_ligand": {"Ti(CH3CH(CH3)O)4*": [{"step": "Ti(CH3CH(CH3)O)4* → Ti(CH3CH(CH3)O)3* + CH3CH(CH3)O*", "values": "as above"}, {"step": "Ti(CH3CH(CH3)O)4* → Ti(CH3CH(CH3)O)4(g)", "rev-vdW-DF2": [1.84, 1.84, 2.6, 5.9, 8.1], "r²SCAN+rVV10": [2.12, 2.12, -0.4, 3.4, 6.0], "optB88-vdW": [2.02, 2.02, 0.7, 4.3, 6.7], "RPBE": [-0.65, 0.0, 13.0, 13.1, 13.1], "log10_prefactor": 22.1}, {"step": "Ti(CH3CH(CH3)O)4* → Ti(CH3CH(CH3)O)3(CH3C(CH3)O)* + H*", "rev-vdW-DF2": [-0.39, 1.23, 1.4, 3.4, 4.8], "r²SCAN+rVV10": [-0.42, 1.24, 1.3, 3.3, 4.8], "optB88-vdW": [-0.36, 1.29, 0.8, 2.9, 4.4], "RPBE": [-0.28, 1.53, -1.8, 0.8, 2.6], "bonds_at_the_saddle": "C–H 1.78 Å", "log10_prefactor": 14.2}], "SiCl4*": [{"step": "SiCl4* → SiCl4(g)", "rev-vdW-DF2": [0.35, 0.35, 12.5, 13.0, 13.1], "r²SCAN+rVV10": [0.36, 0.36, 12.5, 12.9, 13.1], "optB88-vdW": [0.46, 0.46, 11.4, 12.1, 12.5], "RPBE": [-0.19, 0.0, 13.0, 13.1, 13.1], "log10_prefactor": 16.1}, {"step": "SiCl4* → SiCl3* + Cl*", "values": "as above"}], "H2*": [{"step": "H2* → H2(g)", "values": "as above"}, {"step": "H2* → 2 H*", "values": "as above"}], "CH3CH(CH3)O*": [{"step": "CH3CH(CH3)O* → CH3C(CH3)O* + H*", "values": "as above"}]}, "the_precursor_alone": {"about": "One dose and purge of the precursor on the clean face at 400 °C, in rev-vdW-DF2's simulation.", "gases_given_off_less_taken_up_per_nm2": {"H2(g)": 5.2, "CH3C(CH3)O(g)": 2.3, "Ti(CH3CH(CH3)O)4(g)": -0.87}, "left_on_each_nm2": {"Si*": 3.8, "C*": 3.4, "O*": 1.1}, "one_of_its_routes": "TiSi2(s) + Ti(CH3CH(CH3)O)4(g) → 2 TiSi(s) + 4 CH3C(CH3)O(g) + 2 H2(g)", "steps": [{"step": "Ti(CH3CH(CH3)O)4(g) → Ti(CH3CH(CH3)O)4*", "values": "as above"}, {"step": "Ti(CH3CH(CH3)O)4* → Ti(CH3CH(CH3)O)3* + CH3CH(CH3)O*", "values": "as above"}, {"step": "Ti(CH3CH(CH3)O)3* → Ti(CH3CH(CH3)O)2* + CH3CH(CH3)O*", "values": "as above"}, {"step": "Ti(CH3CH(CH3)O)2* → Ti(CH3CH(CH3)O)* + CH3CH(CH3)O*", "values": "as above"}, {"step": "Ti(CH3CH(CH3)O)* → Ti(CH3C(CH3)O)* + H*", "values": "as above"}, {"step": "Ti(CH3C(CH3)O)* → Ti* + CH3C(CH3)O*", "values": "as above"}, {"step": "CH3CH(CH3)O* → CH3C(CH3)O* + H*", "times": "3", "values": "as above"}, {"step": "CH3C(CH3)O* → CH3C(CH3)O(g)", "times": "4", "values": "as above"}, {"step": "2 H* → H2*", "times": "2", "values": "as above"}, {"step": "H2* → H2(g)", "times": "2", "values": "as above"}, {"step": "Ti* → Ti(s)", "values": "as above"}, {"step": "TiSi2(s) → TiSi(s) + Si*", "times": "2", "values": "as above"}, {"step": "1/2 Ti(s) + Si* → 1/2 TiSi2(s)", "times": "2", "reaction_energy_eV": {"rev-vdW-DF2": -0.81, "r²SCAN+rVV10": -0.82, "optB88-vdW": -0.71, "RPBE": -0.78}}]}, "by_thermodynamics": {"about": "Each reactant's most favourable overall reaction by itself or with the film, whatever its rate, among the calculated solids and this network's gases, by rev-vdW-DF2's free energy at 300 °C.", "Ti(CH3CH(CH3)O)4": {"reaction": "13/3 TiSi2(s) + Ti(CH3CH(CH3)O)4(g) → 2 SiO2(s) + 20/3 SiC(s) + 16/3 TiC(s) + 14 H2(g)", "electronic energy, and free energy at 200, 300 and 400 °C with each gas at 1 bar, in eV": {"rev-vdW-DF2": [-6.44, -15.76, -17.06, -18.38], "r²SCAN+rVV10": [-7.43, -16.75, -18.05, -19.36], "optB88-vdW": [-8.14, -17.47, -18.76, -20.08], "RPBE": [-1.7, -11.02, -12.32, -13.64]}, "agreement": "The functionals agree on the sign at 300 °C, where they differ by up to 6.44 eV, or 39% of its mean size."}, "SiCl4": {"reaction": "TiSi2(s) + SiCl4(g) → 3 Si(s) + TiCl4(g)", "electronic energy, and free energy at 200, 300 and 400 °C with each gas at 1 bar, in eV": {"rev-vdW-DF2": [-0.27, -0.35, -0.36, -0.38], "r²SCAN+rVV10": [-0.23, -0.3, -0.32, -0.34], "optB88-vdW": [-0.7, -0.78, -0.79, -0.81], "RPBE": [-0.36, -0.43, -0.45, -0.47]}, "agreement": "The functionals agree on the sign at 300 °C, where they differ by up to 0.47 eV, or 98% of its mean size."}, "H2": "none"}, "decomposition_in_the_gas": {"method": "Single points in Gaussian bases in our DFT code, on PBE0-D3(BJ) structures, for the single steps that a search with the learned potential OrbMol-v2 found likeliest. Saddles have transition-state theory's rates, and bonds that break without one a ceiling, from rejoining at every collision. The rates are for 10 Pa of the vapour in 100 Pa of N2, and are forward ones alone, so less is lost where the products rejoin. Surfaces, chains and routes of several steps aren't counted, and can be far faster. Against 5 measured rates of silanes' and aluminium alkyls' eliminations at high pressure, the rates were off by a mean factor of 18.1 in ωB97M-V, 19.8 in PBE0-D3(BJ) and 86.0 in r²SCAN-D4. As free-energy barriers, in ωB97M-V, 8 differences between them of over 0.2 eV (0.68 on average) were 29% off, and 100% had the right sign. So ωB97M-V missed our pass mark (tenfold, with differences under 50% off and 85% right in sign). No transition metal's rate was checked, nor the slowing at low pressure. These rates aren't in the simulation.", "Ti(CH3CH(CH3)O)4": {"fastest_at_400_°C": "Ti(CH3CH(CH3)O)4 → TiH(CH3CH(CH3)O)3 + CH3C(CH3)O", "log10 of the calculated channels' forward rate per second at 200, 300 and 400 °C": {"ωB97M-V": [-7.2, -3.5, -0.9], "PBE0-D3(BJ)": [-8.4, -4.5, -1.8], "r²SCAN-D4": [-7.6, -3.8, -1.2], "ωB97M(2)": [-7.8, -4.0, -1.3]}}, "SiCl4": {"fastest_at_400_°C": "SiCl4 → SiCl3 + Cl", "log10 of a ceiling on the calculated channels' forward rate per second at 200, 300 and 400 °C": {"ωB97M-V": [-33.7, -25.2, -19.3], "PBE0-D3(BJ)": [-31.8, -23.6, -18.0], "r²SCAN-D4": [-31.6, -23.5, -17.9], "ωB97M(2)": [-33.3, -24.9, -19.1], "CCSD(T)": [-32.7, -24.4, -18.6]}}, "H2": {"fastest_at_400_°C": "H2 → 2 H", "log10 of a ceiling on the calculated channels' forward rate per second at 200, 300 and 400 °C": {"ωB97M-V": [-39.8, -31.6, -25.8], "PBE0-D3(BJ)": [-38.0, -30.1, -24.5], "r²SCAN-D4": [-39.4, -31.3, -25.6], "ωB97M(2)": [-39.8, -31.6, -25.8], "CCSD(T)": [-40.2, -31.9, -26.1]}}}}, "simulated_growth": {"about": "Simulated every 25 °C. Growth is the metal's atoms a nm² in the last cycle, and counts from 0.15. It's unlimited, as in chemical vapour deposition, if it's over 30 or if a dose of the precursor by itself still deposits over a quarter as much after 200 to 1,900 s of it, on the shared steps, which lack any traps or routes that this cycle's add. That deposit may then still be changing, by tenfold or more. What one reactant deposits otherwise is named at about that share, and etching is a net loss of the metal. Such rates assume an endless supply of gas. Self-limited growth needn't be saturated, since the cycle may clear the residues that stop a reactant by itself. A window is where growth is self-limited, the metal's share of the deposit is within 9 at.% of the film's, the precursor doesn't go on depositing with its residues, and no foreign solid is named. One is named only if it's favoured at the end of every dose (in unlimited growth, of the precursor's), among the elements and the incomplete set of compounds, nearly all binary, that were calculated. The face also has to hold over one atom a nm² of each of its foreign elements, even if only in whole ligands, so a solid may be favoured within a window too. Of several, the one that gains most for each of its atoms is named, though another may be more stable. All four functionals put every checked deposition from a halide, a carbonyl or RuO4 too far uphill, by about half of its enthalpy's mean size, so a lack of growth, or etching, may be false even where they agree.", "doubt": "Any metal from the precursor by itself grows at this compound face's rates, though it would soon cover the face, so such growth may be false. The precursor's carbon has no sink in the model's main runs, so any that stays shuts the face, and limits the growth by assumption. A lack of deposition by the precursor alone, or a window's upper end, is therefore no sign that it's stable. In the other limit, if its carbon can also become graphite with no barrier, which may be too easy, the precursor alone first goes on depositing at 200 °C in rev-vdW-DF2. Only bare C atoms and chains become graphite, so any other fragments can jam the face, and delay that by over 100 K.", "rev-vdW-DF2": {"°C": [100, 150, 200, 250, 300, 350, 400], "Ti in a cycle": [0, 0, 0.0079, 0.0091, 0.014, 0.025, 0.024], "Si in a cycle": [0, 0, 0, 0, 0.014, 0.025, 0.024], "Ti from the precursor alone, with no sink for its carbon": [0, 0, 0.028, 0, 0, 0, 0], "the same if its residues can form solids": [0, 0, 0.0082, 0.029, 0.053, 0.22, 0.29], "Ti from the precursor alone, if its residues can form solids, and its carbon graphite, with no barrier": [0, 0, 0.17, 2.4, 12, 48, 100], "C left in broken ligands by its first dose": [0.44, 4.1, 3.8, 3.5, 3.4, 3.4, 3.4], "at_400_°C_where_the_cycles_give_no_growth": {"left_on_each_nm2": {"Si*": 3.7, "C*": 3.4, "O*": 1.5}, "most_limiting_step": "CH3C(CH3)O* → CH3C(CH3)O(g), in the dose and purge of Ti(CH3CH(CH3)O)4. Its barrier on the bare face is 1.50 eV. Made ten times faster both ways, it raises the growth a few cycles later from 0.023 to 0.097, the most of 24 tried that pile up no residue. Over the last 20 of 200 more cycles the mean growth is 0.092 with that haste, and 0.023 without."}}, "r²SCAN+rVV10": {"°C": [100, 150, 200, 250, 300, 350, 400], "Ti in a cycle": [0, 0, 0.0068, 0.023, 0.0098, 0.018, 0.038], "Si in a cycle": [0, 0, 0, 0.022, 0.0097, 0.018, 0.037], "Ti from the precursor alone, with no sink for its carbon": [0, 0, 0.008, 0, 0, 0, 0], "the same if its residues can form solids": [0, 0, 0.0086, 0.033, 0.13, 0.071, 0.74], "Ti from the precursor alone, if its residues can form solids, and its carbon graphite, with no barrier": [0, 0, 0.023, 0.39, 3.7, 11, 40], "still_changing_in_the_last_cycle": "250 to 275 °C", "C left in broken ligands by its first dose": [0.2, 0.68, 3.5, 3.5, 3.4, 3.4, 3.4], "at_400_°C_where_the_cycles_give_no_growth": {"left_on_each_nm2": {"C*": 3.3, "Si*": 2.7, "O*": 1.7, "TiCl*": 1.2}, "most_limiting_step": "CH3C(CH3)O* → CH3C(CH3)O(g), in the dose and purge of Ti(CH3CH(CH3)O)4. Its barrier on the bare face is 1.57 eV. Made ten times faster both ways, it raises the growth a few cycles later from 0.038 to 0.1, the most of 24 tried that pile up no residue. Over the last 20 of 200 more cycles the mean growth is 0.27 with that haste, and 0.037 without."}}, "optB88-vdW": {"°C": [100, 150, 200, 250, 300, 350, 400], "Ti in a cycle": [0, 0, 0, 0.0053, 0.0097, 0.013, 0.012], "Si in a cycle": [0, 0, 0, 0, 0, 0, 0], "Ti from the precursor alone, with no sink for its carbon": [0, 0, 0.0078, 0, 0, 0, 0], "the same if its residues can form solids": [0, 0, 0.026, 0.0088, 0.012, 0.045, 0.1], "Ti from the precursor alone, if its residues can form solids, and its carbon graphite, with no barrier": [0, 0, 0.071, 0.28, 4.6, 18, 42], "still_changing_in_the_last_cycle": "450 to 475 °C", "C left in broken ligands by its first dose": [0.047, 0.87, 3.8, 3.5, 3.4, 3.5, 3.5], "at_400_°C_where_the_cycles_give_no_growth": {"left_on_each_nm2": {"Si*": 3.8, "C*": 3.4, "O*": 1.4}, "most_limiting_step": "CH3C(CH3)O* → CH3C(CH3)O(g), in the dose and purge of Ti(CH3CH(CH3)O)4. Its barrier on the bare face is 1.57 eV. Made ten times faster both ways, it raises the growth a few cycles later from 0.01 to 0.041, the most of 25 tried that pile up no residue. Over the last 20 of 200 more cycles the mean growth is 0.037 with that haste, and 0.0079 without."}}, "RPBE": {"°C": [100, 150, 200, 250, 300, 350, 400], "Ti in a cycle": [0, 0, 0, 0, 0, 0, 0], "Si in a cycle": [0, 0, 0, 0, 0, 0, 0], "Ti from the precursor alone, with no sink for its carbon": [0, 0, 0, 0, 0, 0, 0], "Ti from the precursor alone, if its residues can form solids, and its carbon graphite, with no barrier": [0, 0, 0, 0, 0, 0, 0], "C left in broken ligands by its first dose": [0, 0, 0, 0, 0, 0, 0], "at_400_°C_where_the_cycles_give_no_growth": {"left_on_each_nm2": {"Si*": 3.8}}}, "rev-vdW-DF2, if every adsorbate crowds every other": {"50 to 75 °C": "no growth of TiSi2, with solid SiO2 favoured", "100 °C": "no growth of TiSi2, with solid SiC favoured", "125 to 150 °C": "no growth of TiSi2, with solid C favoured", "175 to 350 °C": "no growth of TiSi2, with solid TiC favoured", "375 °C": "no growth of TiSi2, with solid TiC favoured; the precursor by itself deposits more if its residues can form TiC", "400 to 475 °C": "no growth of TiSi2; the precursor by itself deposits more if its residues can form TiC", "500 to 650 °C": "no growth of TiSi2"}, "rev-vdW-DF2, if a metal atom can join or leave the film with one halogen, as at a kink": {"50 °C": "no growth of TiSi2, with solid SiO2 favoured", "75 °C": "no growth of TiSi2, with solid TiC favoured", "100 °C": "no growth of TiSi2, with solid C favoured", "125 to 300 °C": "no growth of TiSi2, with solid TiC favoured", "325 to 450 °C": "no growth of TiSi2, with solid TiC favoured; the precursor by itself deposits more if its residues can form TiC", "475 to 525 °C": "no growth of TiSi2, with solid TiC favoured", "550 to 650 °C": "no growth of TiSi2, with solid TiC favoured; the precursor by itself deposits more if its residues can form TiC"}}, "one_simulated_cycle": {"about": "Cycle 100 of rev-vdW-DF2's simulation at 400 °C, on each nm². Only the largest amounts are given.", "doses": [{"dose": "Ti(CH3CH(CH3)O)4", "gases_given_off_less_taken_up": {"CH3C(CH3)O(g)": 0.11, "H2(g)": 0.068, "Ti(CH3CH(CH3)O)4(g)": -0.029}, "left_after_its_purge": {"Si*": 3.7, "C*": 3.4, "O*": 1.5}, "change_in_solids": {}}, {"dose": "SiCl4", "gases_given_off_less_taken_up": {"SiCl4(g)": -0.024}, "left_after_its_purge": {"Si*": 3.7, "C*": 3.4, "O*": 1.5}, "change_in_solids": {"TiSi2(s)": 0.089, "Ti5Si4(s)": -0.023}}, {"dose": "H2", "gases_given_off_less_taken_up": {"HCl(g)": 0.075, "H2(g)": -0.049, "C2H4(g)": 0.0056}, "left_after_its_purge": {"Si*": 3.7, "C*": 3.4, "O*": 1.5}, "change_in_solids": {"TiSi2(s)": -0.071, "TiSi(s)": 0.025}}]}, "simulated_window_up_to_400_°C": {"rev-vdW-DF2": "none", "r²SCAN+rVV10": "none", "optB88-vdW": "none", "RPBE": "none", "agreement": "No functional has one.", "rev-vdW-DF2, if every adsorbate crowds every other": "none", "rev-vdW-DF2, if a metal atom can join or leave the film with one halogen, as at a kink": "none"}}